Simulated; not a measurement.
{"material": "Fm-3m Cu(100) on Cmcm ZrSi(010)", "family": "joints between two conductors", "design": {"substrate": "ZrSi", "film": "Cu", "fit": 1}, "method": "One abrupt interface between two stoichiometric slabs in vacuum, at 0 K, with the film strained to the substrate. Indices are on the axes of each space group's standard setting. Each crystal was relaxed beforehand in r²SCAN+rVV10 in VASP. The learned potential PET-MAD ranked its faces and endings, and with D3 chose the arrangement, and but for magnetic metals and some other magnets set the film's thinning and inner displacements and each slab's far face, which DFT holds as they are. r²SCAN+rVV10 in our DFT code (PAW, 480 eV, dipole correction) relaxed up to 6 Å on each side of the interface, and the same atoms of each slab alone, for up to three pairs of endings. The values are those of the pair with the highest work of separation less the cost of its two cuts, which is the potential's less what the bare slabs gain in DFT.", "check_against_measurements": {"summary": "The works were compared with published values for 30 pairs. The 6 pairs of solid elements, whose values rest on estimated surface energies, were 0.27 J/m² off (root mean square), but the 24 of a metal on a carbide, nitride or boride, mostly measured as liquid drops and then raised by 28% (the median by which the solid metals' calculated surface energies exceed their liquids' measured surface tensions), were 1.3 J/m² too high on average, and their differences hardly beat predicting none (1.15 against 1.26 J/m²). The work functions of 41 faces, nearly all of elements, were 0.31 eV off, and 0.11 eV too low on average. Works between other compounds, and the distance, are unchecked. About a fifth of the library was added after this comparison: most of its magnets, ordered alloys and semimetals, every crystal of over 24 atoms, and those with Pr, Nd or a noble gas.", "properties": {"work of separation": {"bar": "missed, with an error in a change of 1.18 J/m², against a bar of 0.45 and 1.44 for predicting no change", "least_change_taken_as_resolved": "1.45 J/m²"}, "contact potential": {"bar": "missed, with an error in a change of 0.41 eV, against a bar of 0.30 and 0.82 for predicting no change", "least_change_taken_as_resolved": "0.45 eV"}}}, "warnings": ["Nothing tests how far the two crystals would react in time, or whether this interface could be grown. Other faces, endings or oxygen contents can give very different values."], "substrate": {"formula": "ZrSi", "space_group": "Cmcm", "lattice_lengths_A": [3.763, 9.933, 3.751], "face": "(010)", "cells_in_the_ending": 1, "outer_planes_before_relaxing": "Si, Zr at 0.7 Å, Zr at 2.7 Å", "on_the_relaxed_bare_face": "each element's outermost atom lies at a depth of 0.0 Å for Si and 0.5 Å for Zr", "bare_work_function_eV": 4.51}, "film": {"formula": "Cu", "space_group": "Fm-3m", "lattice_lengths_A": [3.569, 3.569, 3.569], "face": "(100)", "cells_in_the_ending": 1, "outer_planes_before_relaxing": "Cu, Cu at 1.8 Å", "note": "The lattice lengths are the unstrained crystal's, and the bare levels the strained film's.", "bare_work_function_eV": 4.58}, "fit": "9 cells of Cu(100) on 4 of ZrSi(010), with [01-1] along [001], in 56.5 Å² and 111 atoms; the film is strained by −0.6% and −0.9% in the plane and +1.1% along its normal", "values": {"work_of_separation_J_per_m2": 2.97, "shortest_distance_across_A": 2.24, "contact_potential_eV": 0.07}, "standard_errors": {}, "definitions": {"work_of_separation_J_per_m2": "The energy to part the interface into two relaxed slabs, with the film still strained.", "shortest_distance_across_A": "The shortest distance between an atom of the substrate and one of the film.", "contact_potential_eV": "The film's work function less the substrate's, on the bare faces that join."}, "search": ["the learned potential PET-MAD, with D3's dispersion, relaxed 32 placings, and has a work of separation of 3.26 J/m² for this one", "ZrSi ends, before relaxing and in one cell of its face, in Si, Zr at 0.7 Å, Zr at 2.7 Å"], "other_endings": [], "bonding": "shortest distance across 2.24 Å (Cu–Si, the film's atom first); contacts within 1.17 times their covalent radii and 0.7 Å of both atoms' shortest: Cu–Si 21.3 per nm² at 2.24–2.65 Å, Cu–Zr 8.9 per nm² at 2.76–2.78 Å", "structure": {"cell_A": [[7.501, 0.0, 0.0], [0.0, 7.526, 0.0], [0.0, 0.0, 40.32]], "symbols": "Si Zr Zr Si Si Zr Zr Si Si Zr Zr Si Si Zr Zr Si Si Zr Zr Si Si Zr Zr Si Si Zr Zr Si Si Zr Zr Si Si Zr Zr Si Si Zr Zr Si Si Zr Zr Si Si Zr Zr Si Cu Cu Cu Cu Cu Cu Cu Cu Cu Cu Cu Cu Cu Cu Cu Cu Cu Cu Cu Cu Cu Cu Cu Cu Cu Cu Cu Cu Cu Cu Cu Cu Cu Cu Cu Cu Cu Cu Cu Cu Cu Cu Cu Cu Cu Cu Cu Cu Cu Cu Cu Cu Cu Cu Cu Cu Cu Cu Cu Cu Cu Cu Cu", "substrate_atoms": 48, "positions_from_the_learned_potential_A": [[0.94, 7.52, 7.28], [2.81, 1.88, 7.79], [0.94, 7.53, 9.98], [2.81, 1.88, 10.58], [0.94, 1.88, 12.14], [2.81, 0.0, 12.81], [0.94, 1.88, 14.89], [2.81, 0.0, 15.56], [0.94, 0.0, 17.1], [2.81, 1.89, 17.75], [0.94, 0.01, 19.83], [2.87, 1.84, 20.46], [0.94, 3.76, 7.28], [2.81, 5.64, 7.79], [0.94, 3.76, 9.98], [2.81, 5.65, 10.58], [0.94, 5.64, 12.14], [2.81, 3.76, 12.81], [0.94, 5.64, 14.89], [2.81, 3.76, 15.56], [0.94, 3.76, 17.14], [2.81, 5.64, 17.75], [0.94, 3.77, 19.97], [2.86, 5.7, 20.45], [4.69, 7.52, 7.28], [6.56, 1.88, 7.79], [4.69, 7.53, 9.98], [6.56, 1.88, 10.58], [4.69, 1.88, 12.14], [6.56, 0.0, 12.81], [4.69, 1.88, 14.89], [6.56, 0.0, 15.56], [4.69, 0.0, 17.09], [6.57, 1.89, 17.75], [4.69, 0.0, 19.8], [6.52, 1.84, 20.46], [4.69, 3.76, 7.28], [6.56, 5.64, 7.79], [4.69, 3.76, 9.98], [6.56, 5.65, 10.58], [4.69, 5.64, 12.14], [6.56, 3.76, 12.81], [4.69, 5.64, 14.89], [6.56, 3.76, 15.56], [4.69, 3.76, 17.1], [6.57, 5.64, 17.74], [4.69, 3.77, 19.83], [6.52, 5.7, 20.45], [7.17, 0.04, 33.04], [0.92, 6.31, 31.3], [7.17, 0.04, 29.51], [0.92, 6.31, 27.74], [7.17, 0.04, 25.97], [0.92, 6.35, 24.15], [7.07, 0.03, 22.23], [2.17, 0.04, 33.04], [3.42, 6.31, 31.3], [2.17, 0.04, 29.51], [3.42, 6.31, 27.74], [2.17, 0.03, 25.97], [3.41, 6.3, 24.2], [2.26, 0.02, 22.25], [4.67, 0.04, 33.04], [5.92, 6.31, 31.3], [4.67, 0.04, 29.51], [5.92, 6.31, 27.74], [4.67, 0.04, 25.97], [5.92, 6.3, 24.2], [4.66, 0.06, 22.53], [7.17, 5.05, 33.04], [0.92, 3.8, 31.3], [7.17, 5.05, 29.51], [0.92, 3.8, 27.74], [7.17, 5.06, 25.96], [0.92, 3.79, 24.25], [7.2, 5.01, 22.48], [2.17, 5.05, 33.04], [3.42, 3.8, 31.3], [2.17, 5.05, 29.51], [3.42, 3.8, 27.74], [2.17, 5.06, 25.96], [3.47, 3.8, 24.15], [2.12, 5.01, 22.47], [4.67, 5.05, 33.04], [5.92, 3.8, 31.3], [4.67, 5.05, 29.51], [5.92, 3.8, 27.74], [4.67, 5.05, 25.97], [5.87, 3.8, 24.16], [4.67, 5.17, 22.22], [7.17, 2.54, 33.04], [0.92, 1.29, 31.3], [7.17, 2.55, 29.51], [0.92, 1.29, 27.74], [7.17, 2.54, 25.96], [0.92, 1.24, 24.16], [7.21, 2.59, 22.47], [2.17, 2.54, 33.04], [3.42, 1.29, 31.3], [2.17, 2.55, 29.51], [3.42, 1.29, 27.74], [2.17, 2.54, 25.96], [3.41, 1.3, 24.21], [2.14, 2.57, 22.47], [4.67, 2.54, 33.04], [5.92, 1.29, 31.3], [4.67, 2.55, 29.51], [5.92, 1.29, 27.74], [4.67, 2.55, 25.97], [5.93, 1.3, 24.21], [4.68, 2.46, 22.25]], "relaxed_positions_A": [[0.94, 7.52, 7.28], [2.81, 1.88, 7.79], [0.94, 7.53, 9.98], [2.81, 1.88, 10.58], [0.94, 1.88, 12.14], [2.81, 0.0, 12.81], [0.94, 1.88, 14.89], [2.81, 0.0, 15.56], [0.94, 0.0, 17.13], [2.82, 1.88, 17.77], [0.94, -0.0, 19.86], [2.85, 1.85, 20.49], [0.94, 3.76, 7.28], [2.81, 5.64, 7.79], [0.94, 3.76, 9.98], [2.81, 5.65, 10.58], [0.94, 5.64, 12.14], [2.81, 3.76, 12.81], [0.94, 5.64, 14.89], [2.81, 3.76, 15.56], [0.94, 3.76, 17.16], [2.82, 5.65, 17.76], [0.94, 3.77, 19.96], [2.85, 5.68, 20.48], [4.69, 7.52, 7.28], [6.56, 1.88, 7.79], [4.69, 7.53, 9.98], [6.56, 1.88, 10.58], [4.69, 1.88, 12.14], [6.56, 0.0, 12.81], [4.69, 1.88, 14.89], [6.56, 0.0, 15.56], [4.69, 0.0, 17.13], [6.56, 1.88, 17.76], [4.69, -0.0, 19.85], [6.53, 1.85, 20.48], [4.69, 3.76, 7.28], [6.56, 5.64, 7.79], [4.69, 3.76, 9.98], [6.56, 5.65, 10.58], [4.69, 5.64, 12.14], [6.56, 3.76, 12.81], [4.69, 5.64, 14.89], [6.56, 3.76, 15.56], [4.69, 3.76, 17.13], [6.56, 5.65, 17.76], [4.69, 3.77, 19.85], [6.53, 5.68, 20.47], [7.17, 0.04, 33.11], [0.92, 6.31, 31.37], [7.17, 0.04, 29.58], [0.92, 6.31, 27.81], [7.18, 0.04, 26.02], [0.92, 6.36, 24.18], [7.04, 0.03, 22.25], [2.17, 0.04, 33.11], [3.42, 6.31, 31.37], [2.17, 0.04, 29.58], [3.42, 6.31, 27.81], [2.16, 0.04, 26.02], [3.41, 6.29, 24.25], [2.29, 0.03, 22.26], [4.67, 0.04, 33.11], [5.92, 6.31, 31.37], [4.67, 0.04, 29.58], [5.92, 6.31, 27.81], [4.67, 0.04, 26.02], [5.93, 6.3, 24.25], [4.66, 0.05, 22.62], [7.17, 5.05, 33.11], [0.92, 3.8, 31.37], [7.17, 5.06, 29.58], [0.92, 3.8, 27.81], [7.17, 5.05, 26.0], [0.92, 3.79, 24.27], [7.2, 5.02, 22.5], [2.17, 5.05, 33.11], [3.42, 3.8, 31.37], [2.17, 5.06, 29.58], [3.42, 3.8, 27.81], [2.17, 5.05, 26.0], [3.47, 3.8, 24.18], [2.14, 5.02, 22.5], [4.67, 5.05, 33.11], [5.92, 3.8, 31.37], [4.67, 5.06, 29.58], [5.92, 3.8, 27.81], [4.67, 5.04, 26.02], [5.87, 3.8, 24.18], [4.67, 5.19, 22.24], [7.17, 2.54, 33.11], [0.92, 1.29, 31.37], [7.17, 2.55, 29.58], [0.92, 1.29, 27.81], [7.17, 2.55, 26.0], [0.92, 1.24, 24.18], [7.2, 2.58, 22.5], [2.17, 2.54, 33.11], [3.42, 1.29, 31.37], [2.17, 2.55, 29.58], [3.42, 1.29, 27.81], [2.16, 2.55, 26.01], [3.4, 1.31, 24.26], [2.14, 2.58, 22.5], [4.67, 2.54, 33.11], [5.92, 1.29, 31.37], [4.67, 2.55, 29.58], [5.92, 1.29, 27.81], [4.67, 2.56, 26.02], [5.94, 1.31, 24.26], [4.67, 2.42, 22.26]], "largest_force_eV_per_A": 0.016}, "run_times": ["structure search with the learned potential PET-MAD and D3 (111 atoms): 123 s on 16 vCPUs (AMD EPYC).", "r²SCAN+rVV10 relaxation of a slab in our DFT code, 3 runs (48 to 111 atoms): 36 to 330 s each on 16 vCPUs (Intel Xeon).", "r²SCAN+rVV10 single point of a slab in our DFT code, 3 runs (48 to 111 atoms): 37 to 403 s each on 16 vCPUs (Intel Xeon)."]}